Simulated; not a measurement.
{"formula": "Cr3W(PO4)6", "space_group": "P1", "property": "electronic permittivity and Born charges", "method": {"name": "HSE06 perturbation theory, with the ions held, on the structure from r²SCAN+U (U = 1 eV on Cr and 3 eV on W), in its magnetic order", "program": "dft", "known_error": "In our tests of HSE06 on 15 magnetic insulators, beside four in which it gave no value or didn't finish, the electronic permittivity was typically 6% from the measured one, and no crystal's mean error was much over 10%, except in two compounds of Eu, whose values were 20 and 51% too high."}, "notes": ["The indices and the reflectance, at normal incidence, hold well below the gap and above the vibrations, and the polarisability is by Clausius and Mossotti's relation. A single permittivity is a mean over directions, and the single index and the reflectance follow from the mean electronic permittivity. The principal indices are listed lowest first, and the birefringence is their spread.", "Tensors have x along a and y in the plane of a and b, and a Born tensor is that of the atom at its site's listed position, with a row for each direction of the field. An element's sites are numbered in the structure's order.", "The structure's stability wasn't tested in HSE06.", "The values leave out spin–orbit coupling.", "The remaining notes are on the crystal's structure and ground state.", "r²SCAN+U can choose the wrong magnetic order, or give one to a crystal that really has none.", "With a U, an order of the d orbitals can distort a crystal far more than it really does."], "caution": "Some of these results are doubtful; see the notes after them.", "structure": {"cell": {"a": 8.269, "b": 8.277, "c": 8.659, "alpha": 61.6, "beta": 61.64, "gamma": 60.09}, "sites": [["Cr", "1a", 0, 0, 0], ["Cr", "1a", 0.2056, 0.2193, 0.3548], ["Cr", "1a", 0.4999, 0.5048, 0.4848], ["W", "1a", 0.7135, 0.7189, 0.8424], ["P", "1a", 0.1119, 0.3837, 0.6667], ["P", "1a", 0.3144, 0.893, 0.179], ["P", "1a", 0.3807, 0.8331, 0.6654], ["P", "1a", 0.6054, 0.3181, 0.1803], ["P", "1a", 0.8281, 0.1168, 0.6691], ["P", "1a", 0.8847, 0.6114, 0.1838], ["O", "1a", 0.0205, 0.0924, 0.5092], ["O", "1a", 0.0418, 0.4052, 0.2091], ["O", "1a", 0.056, 0.2308, 0.8496], ["O", "1a", 0.0775, 0.3806, 0.5115], ["O", "1a", 0.1146, 0.964, 0.1559], ["O", "1a", 0.2333, 0.8511, 0.8501], ["O", "1a", 0.3142, 0.3746, 0.6301], ["O", "1a", 0.3354, 0.0497, 0.2034], ["O", "1a", 0.3375, 0.6965, 0.33], ["O", "1a", 0.367, 0.0261, 0.5093], ["O", "1a", 0.3748, 0.6766, 0.624], ["O", "1a", 0.3953, 0.3423, 0.2209], ["O", "1a", 0.4768, 0.8579, 0.9933], ["O", "1a", 0.5872, 0.7612, 0.687], ["O", "1a", 0.6301, 0.354, 0.3255], ["O", "1a", 0.6528, 0.4851, 0.9947], ["O", "1a", 0.6672, 0.314, 0.6353], ["O", "1a", 0.6934, 0.6276, 0.3406], ["O", "1a", 0.7511, 0.1221, 0.1586], ["O", "1a", 0.7597, 0.9565, 0.6951], ["O", "1a", 0.844, 0.6608, 0.0038], ["O", "1a", 0.857, 0.0598, 0.851], ["O", "1a", 0.9566, 0.586, 0.6981], ["O", "1a", 0.9607, 0.7611, 0.1493]], "relaxed_in": "r²SCAN+U (U = 1 eV on Cr and 3 eV on W)", "starting_structure": "a calculated one from the Materials Project"}, "values": {"electronic_permittivity": 4.01, "refractive_index": 2.0, "principal_refractive_indices": [1.955, 2.003, 2.048], "birefringence": 0.093, "reflectance_below_the_gap": 0.111, "electronic_polarisability_Å3_per_formula_unit": 51.3, "electronic_permittivity_tensor": [[4.16, 0.05, 0.1], [0.05, 3.99, -0.05], [0.1, -0.05, 3.88]], "born_charges_e": [{"site": "Cr1", "mean": 5.86, "tensor": [[5.9, 0.83, 0.39], [-0.06, 5.74, -0.61], [0.3, -0.28, 5.95]]}, {"site": "Cr2", "mean": 5.72, "tensor": [[6.0, 0.59, -0.1], [-0.9, 5.73, -0.36], [-0.05, -0.26, 5.42]]}, {"site": "Cr3", "mean": 5.69, "tensor": [[5.97, 0.78, 0.44], [-0.55, 5.6, 0.17], [-0.08, 0.06, 5.49]]}, {"site": "W", "mean": 8.19, "tensor": [[8.52, 0.62, -0.03], [-0.59, 7.89, 0.16], [-0.09, -0.31, 8.16]]}, {"site": "P1", "mean": 5.18, "tensor": [[5.45, -0.76, -0.6], [0.95, 5.18, -0.38], [-1.29, 1.23, 4.92]]}, {"site": "P2", "mean": 5.14, "tensor": [[5.38, -1.51, -0.22], [0.6, 5.37, 0.86], [1.82, -0.11, 4.66]]}, {"site": "P3", "mean": 5.21, "tensor": [[5.2, -0.57, 0.65], [1.2, 5.72, 0.52], [2.16, 0.22, 4.71]]}, {"site": "P4", "mean": 5.27, "tensor": [[5.74, -0.59, -0.96], [1.8, 5.05, -0.23], [-0.73, 1.07, 5.01]]}, {"site": "P5", "mean": 5.25, "tensor": [[5.79, -0.81, 0.59], [0.81, 4.88, -0.61], [-0.88, -1.3, 5.09]]}, {"site": "P6", "mean": 5.3, "tensor": [[5.79, -1.17, 0.67], [0.4, 5.31, -0.55], [-0.11, -1.86, 4.78]]}, {"site": "O1", "mean": -2.18, "tensor": [[-2.63, 0.26, 1.48], [-0.12, -1.19, 0.16], [1.66, -0.07, -2.72]]}, {"site": "O2", "mean": -2.48, "tensor": [[-2.46, 1.96, -1.09], [1.6, -3.26, 0.91], [-1.0, 1.76, -1.73]]}, {"site": "O3", "mean": -2.35, "tensor": [[-1.55, -0.6, 0.72], [-0.98, -2.61, 1.92], [0.92, 1.17, -2.89]]}, {"site": "O4", "mean": -2.01, "tensor": [[-1.69, -0.46, -0.65], [-0.75, -1.81, -0.98], [-0.76, -1.19, -2.53]]}, {"site": "O5", "mean": -2.41, "tensor": [[-4.2, 0.42, -1.1], [0.4, -1.27, 0.12], [-2.04, 0.24, -1.77]]}, {"site": "O6", "mean": -2.1, "tensor": [[-1.41, 0.61, 0.72], [0.59, -2.26, -1.5], [0.35, -1.08, -2.63]]}, {"site": "O7", "mean": -2.46, "tensor": [[-4.46, -0.33, 1.31], [-0.76, -1.16, 0.39], [2.0, 0.04, -1.75]]}, {"site": "O8", "mean": -2.32, "tensor": [[-1.66, -0.65, -0.23], [-1.37, -3.75, -1.23], [-0.88, -1.32, -1.54]]}, {"site": "O9", "mean": -2.14, "tensor": [[-1.5, 0.88, -0.85], [0.39, -2.2, 1.03], [-0.83, 1.6, -2.72]]}, {"site": "O10", "mean": -2.24, "tensor": [[-1.52, 0.66, -0.85], [0.39, -2.84, 1.35], [-0.7, 1.21, -2.37]]}, {"site": "O11", "mean": -2.49, "tensor": [[-1.72, -1.13, -0.52], [-1.39, -3.91, -1.47], [-0.9, -1.54, -1.83]]}, {"site": "O12", "mean": -2.53, "tensor": [[-4.67, -0.05, 1.53], [-0.88, -1.2, 0.52], [1.6, 0.02, -1.72]]}, {"site": "O13", "mean": -2.44, "tensor": [[-1.79, 1.31, 1.38], [0.91, -2.79, -1.93], [0.65, -1.43, -2.75]]}, {"site": "O14", "mean": -2.6, "tensor": [[-4.58, 0.34, -1.67], [0.29, -1.14, 0.13], [-2.27, 0.13, -2.08]]}, {"site": "O15", "mean": -2.27, "tensor": [[-1.9, -0.59, -0.69], [-0.99, -2.36, -1.23], [-0.83, -1.41, -2.55]]}, {"site": "O16", "mean": -2.53, "tensor": [[-1.79, -1.01, 1.21], [-1.07, -2.59, 1.63], [1.11, 1.68, -3.23]]}, {"site": "O17", "mean": -2.37, "tensor": [[-2.56, 1.83, -1.05], [1.24, -2.9, 0.9], [-0.82, 1.3, -1.63]]}, {"site": "O18", "mean": -2.04, "tensor": [[-2.62, 0.37, 1.19], [0.1, -1.24, 0.02], [1.16, 0.03, -2.26]]}, {"site": "O19", "mean": -2.14, "tensor": [[-1.47, 1.03, 0.55], [0.7, -3.33, -0.88], [0.66, -1.39, -1.64]]}, {"site": "O20", "mean": -2.65, "tensor": [[-2.61, -1.94, 0.99], [-1.64, -3.32, 1.31], [1.13, 1.75, -2.01]]}, {"site": "O21", "mean": -2.56, "tensor": [[-3.6, 0.02, -2.42], [-0.06, -1.07, 0.01], [-1.86, 0.18, -3.01]]}, {"site": "O22", "mean": -2.42, "tensor": [[-3.15, 0.03, -2.27], [-0.17, -1.16, 0.06], [-1.33, 0.18, -2.94]]}, {"site": "O23", "mean": -2.62, "tensor": [[-1.77, 1.24, 0.66], [1.42, -4.07, -1.49], [1.05, -1.81, -2.01]]}, {"site": "O24", "mean": -2.45, "tensor": [[-2.42, -1.6, 0.79], [-1.51, -3.06, 1.27], [0.88, 1.48, -1.87]]}]}, "ground_state": {"method": "r²SCAN+U", "program": "dft", "energy_above_hull_meV_per_atom": 28, "magnetic_order": "ferromagnetic"}, "notes_on_the_results": {"notes": ["Where the gap without exact exchange is narrow or closed, as it is here, HSE06's electronic permittivity can be far off.", "The remaining notes are on the crystal's structure and ground state.", "The crystal's relaxation began in space group R3 with 34 atoms in the primitive cell, and didn't keep that symmetry.", "In our tests on oxides of tetravalent or pentavalent Cr, so narrow a gap in r²SCAN with a U was typically a quarter of HSE06's. So it may be several times too narrow, though the only one that we could set against measurement was too wide."]}, "run_times": {"this_property": ["HSE06 single point (34 atoms, 3×3×3 k-mesh, spin-polarised): 71 min on 16 vCPUs (Intel Xeon).", "HSE06 DFPT permittivity and Born charges with their ground state (34 atoms, 3×3×3 k-mesh, further k-points of its own for the field's response, spin-polarised): 38 min on 32 vCPUs (Intel Xeon).", "Together these used 39 vCPU-hours."]}}